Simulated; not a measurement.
{"formula": "Ag2Ga2Te3Se", "space_group": "C2", "property": "effective masses", "method": {"name": "r²SCAN+rVV10 without spin–orbit coupling or phonons, as the bare bands' conductivity masses, averaged over each edge's carriers at 300 K", "program": "The DFT code and BoltzTraP2 26.3.1", "known_error": "In our tests against HSE06 with spin–orbit coupling, r²SCAN's mean masses were 8% off for the electrons of 12 semiconductors and 13% off for the holes of nine, which were mostly too light."}, "notes": ["A carrier's mass is the harmonic mean over directions.", "The distance to the next band is the least at one k-point, among the states within 0.1 eV of the edge.", "Spin–orbit coupling on its heavy atoms can change the masses markedly.", "The remaining notes are on the crystal's structure and ground state.", "r²SCAN+rVV10 puts Cu's and Ag's filled d levels too high, so such a compound's gap is typically 0.6 to 1.1 eV too narrow, and can close.", "With spin–orbit coupling a gap in r²SCAN+rVV10 is usually too narrow, so it needn't be nearer the real one than the gap without."], "structure": {"cell": {"a": 13.197, "b": 6.291, "c": 6.198, "beta": 117.02}, "sites": [["Ag", "4c", 0.1179, 0, 0.857], ["Ga", "4c", 0.1218, 0.4778, 0.3822], ["Te", "2a", 0, 0.7118, 0], ["Te", "4c", 0.2499, 0.7345, 0.7341], ["Se", "2b", 0, 0.2663, 0.5]], "relaxed_in": "r²SCAN+rVV10", "starting_structure": "a calculated one from the Open Quantum Materials Database"}, "values": {"electron_mass_mₑ": 0.097, "electron_masses_by_direction_mₑ": {"at 10° from a": 0.087, "at 10° from the normal to the ab plane": 0.099, "along b": 0.11}, "electron_density_of_states_mass_mₑ": 0.09, "effective_density_of_conduction_states_at_300_K_per_cm3": 6.7e+17, "conduction_bottom_at": "Γ", "distance_to_the_next_conduction_band_eV": 1.41, "hole_mass_mₑ": 0.39, "hole_masses_by_direction_mₑ": {"at 27° from the normal to the bc plane": 0.22, "along b": 0.58, "at 27° from c": 0.76}, "hole_density_of_states_mass_mₑ": 0.46, "effective_density_of_valence_states_at_300_K_per_cm3": 7.8e+18, "valence_top_at": "Γ", "distance_to_the_next_valence_band_eV": 0.11}, "ground_state": {"method": "r²SCAN+rVV10", "program": "dft", "energy_above_hull_meV_per_atom": 9, "magnetic_order": "none"}, "run_times": {"this_property": ["r²SCAN+rVV10 single point with band energies, 6 runs (8 atoms, 120 k-points): from 13 s (bands at 62 k-points) to 21 s (bands at 287 k-points) on 16 vCPUs (AMD EPYC), summing to 1.7 min.", "BoltzTraP2, band interpolation and Boltzmann transport (8 atoms, 4 bands, 644 irreducible k-points): 26 s on 4 vCPUs (AMD EPYC).", "Together these used 28 vCPU-minutes."]}}